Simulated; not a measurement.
{"formula": "InBF4", "space_group": "Pnma", "property": "large polarons", "method": {"name": "r²SCAN, by Fröhlich's model and Feynman's solution of it, from the band masses, the Born charges and the vibrations at Γ", "program": "dft", "known_error": "In our tests on six simple semiconductors and halides, the electrons' coupling lay within 20% of the value that follows from measurements in five (listed by Devreese, arXiv:cond-mat/0004497) and was half of it in CuCl (whose measured phonon we took from memory), and holes, edges of d or f bands and compounds of Pb, Bi or Po weren't tested."}, "notes": ["Spin–orbit coupling is left out. Where an edge is made of the levels of In, other than s levels, it can change that carrier's mass severalfold, and the other values change with the mass.", "Masses are in electron masses, at the polar phonons' energy from each band edge, and α is the Fröhlich coupling. The model leaves out short-range forces, which can trap a carrier whatever its α.", "Here k is in the reciprocal vectors of the cell that is given.", "The remaining notes are on the crystal's structure and ground state.", "The gap of a halide in r²SCAN is typically 25 to 35% too narrow, by our tests."], "values": {"electron_frohlich_coupling": 7.93, "electron_polaron_binding_meV": null, "electron_polaron_mass_m_e": null, "hole_frohlich_coupling": 26.9, "hole_polaron_binding_meV": null, "hole_polaron_mass_m_e": null, "mean_longitudinal_polar_phonon_meV": 24}, "structure": {"cell": {"a": 9.058, "b": 5.605, "c": 7.278}, "sites": [["In", "4c", 0.1839, 0.25, 0.1699], ["B", "4c", 0.0692, 0.25, 0.6847], ["F", "4c", 0.1858, 0.25, 0.5575], ["F", "4c", 0.4334, 0.25, 0.9038], ["F", "8d", 0.0818, 0.0457, 0.7971]], "relaxed_in": "r²SCAN", "starting_structure": "a measured one from the Crystallography Open Database"}, "ground_state": {"method": "r²SCAN", "program": "dft", "energy_above_hull_meV_per_atom": 0, "magnetic_order": "none"}, "notes_on_the_results": {"notes": ["ε∞ is 2.49 and ε₀ is too large to be sure of, and 1/ε∞ − 1/ε₀, as a mean over directions, is 0.347. The longitudinal polar modes that screen most lie between 16 and 137 meV. One mean stands for them only roughly.", "Electrons, at the zone-boundary point k = (0, 0.5, 0.5): the conductivity mass is 0.77, and α uses ⟨√m⟩² = 0.78, over 2 bands. Summed over the polar modes, α is 7.93, and with a mean phonon of 24 meV the length √(ħ/2mω) is 14.3 Å. The polaron is bound by 230 meV, and its mass is 23. The bands' mixing, which is left out, would make the polaron heavier. The polaron's binding and mass count as no value, since so strongly coupled a carrier may well trap itself and hop, which a large polaron's model doesn't describe.", "Holes, at a point near k = (0, 0.39, 0): the conductivity mass is 7.3, and α uses ⟨√m⟩² = 8.9, over 2 bands. Summed over the polar modes, α is 26.85, and with a mean phonon of 24 meV the length √(ħ/2mω) is 4.2 Å. The polaron is bound by 1900 meV, and its mass is 100000. With the band's anisotropy, the coupling adds to the polaron's mass, to first order, as α = 34.49 would in a round band. The bands' mixing, which is left out, would make the polaron heavier. By direction and band, the masses run from about 1.6 to 62 or more, so one mass stands for them only roughly. The polaron's binding and mass count as no value, since so strongly coupled a carrier may well trap itself and hop, which a large polaron's model doesn't describe. At the zone-boundary point k = (0, 0.5, 0.5) the valence bands are within 0.04 eV of this edge, which a parabola with that conductivity mass wouldn't be, so the holes' values are rough.", "Each band within 0.12 eV of an edge is calculated out to 0.4 Å⁻¹ from it, and interpolated smoothly between the calculated directions. The conductivity mass is from the carriers' mean squared speed in those bands, by Boltzmann's weights. Their kT is set to two fifths of the phonons' energy, so that a parabolic band's current would be carried at that energy.", "For the coupling and the range of masses, a band is taken as a parabola in each direction, which understates α and the polaron's mass where it flattens further out. Where it doesn't reach the phonons' energy, the parabola is fitted where it comes nearest to that, and is rough. In the coupling, a split-off band counts by its Boltzmann factor at 300 K, or is left out if it's over 0.04 eV away and flat in some direction. A polaron's mass is the conductivity mass times the factor that Feynman's whole solution gives for the ellipsoid that best fits its band."]}, "run_times": {"this_property": ["r²SCAN DFPT Γ-point phonons, permittivity and Born charges with their ground state (24 atoms, 24 k-points, 96-point k-mesh for the field's response in a reduced basis): 4.1 min on 16 vCPUs (AMD EPYC).", "r²SCAN single point with band energies, 2 runs (24 atoms, 24 k-points): 8 s (bands at 56 k-points) and 10 s (bands at 99 k-points) on 16 vCPUs (AMD EPYC).", "r²SCAN single point with band energies (24 atoms, 24 k-points, bands at 1 k-point): 22 s on 4 vCPUs (Intel Xeon).", "Together these used 72 vCPU-minutes."]}}